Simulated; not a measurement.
{"formula": "C12H8BrClN2O4", "space_group": "P-1", "property": "spin–orbit splittings at the band edges", "method": {"name": "r²SCAN with spin–orbit coupling", "program": "dft", "known_error": "In our tests on 11 semiconductors with no atom heavier than tellurium, r²SCAN's split-off energies were typically 5% under the measured ones (in Carrier and Wei, arXiv:cond-mat/0403409), while its gaps are usually too narrow, and its spin splittings have had only one test against measurement (Sakano et al., arXiv:1205.3005)."}, "notes": ["The bands, and so the gap, were made self-consistent with spin–orbit coupling, with no atom moved.", "The crystal has an inversion, which with time reversal keeps every level twofold, so no band's spins are split.", "Coordinates of k are in the reciprocal axes of the conventional cell.", "The remaining notes are on the crystal's structure and ground state.", "In a crystal of molecules, the gap in r²SCAN+rVV10 was typically 35 to 45% narrower than by G₀W₀ in our tests."], "structure": {"cell": {"a": 8.052, "b": 8.915, "c": 9.118, "alpha": 87.79, "beta": 76.64, "gamma": 81.17}, "sites": [["C", "2i", 0.0252, 0.1905, 0.0756], ["C", "2i", 0.0562, 0.7749, 0.042], ["C", "2i", 0.1094, 0.5895, 0.8023], ["C", "2i", 0.1703, 0.64, 0.0355], ["C", "2i", 0.1831, 0.0271, 0.4033], ["C", "2i", 0.1987, 0.5437, 0.9135], ["C", "2i", 0.2808, 0.9535, 0.5145], ["C", "2i", 0.2799, 0.0341, 0.6431], ["C", "2i", 0.3611, 0.9702, 0.7539], ["C", "2i", 0.369, 0.8044, 0.4973], ["C", "2i", 0.443, 0.8214, 0.7337], ["C", "2i", 0.4492, 0.7372, 0.6076], ["H", "2i", 0.033, 0.8507, 0.1369], ["H", "2i", 0.1142, 0.0867, 0.0792], ["H", "2i", 0.098, 0.2201, 0.3247], ["H", "2i", 0.2134, 0.1495, 0.655], ["H", "2i", 0.2356, 0.6086, 0.1257], ["H", "2i", 0.2856, 0.4374, 0.9057], ["H", "2i", 0.3634, 0.0334, 0.8522], ["H", "2i", 0.4817, 0.3772, 0.4054], ["O", "2i", 0.1195, 0.9551, 0.3255], ["O", "2i", 0.1702, 0.1768, 0.4008], ["O", "2i", 0.407, 0.3842, 0.1674], ["O", "2i", 0.4572, 0.1702, 0.0493], ["N", "2i", 0.0016, 0.7177, 0.8053], ["N", "2i", 0.4672, 0.2494, 0.1528], ["Br", "2i", 0.1361, 0.4631, 0.6334], ["Cl", "2i", 0.3939, 0.6995, 0.3365]], "relaxed_in": "r²SCAN+rVV10", "starting_structure": "a measured one from the Crystallography Open Database"}, "values": {"r²SCAN_gap_without_the_coupling_eV": 2.44, "r²SCAN_gap_with_the_coupling_eV": 2.43, "valence_top_at": "zone-boundary point k = (0, 0, 0.5)", "conduction_bottom_at": "zone-boundary point k = (0, 0.5, 0)", "valence_spin_splitting_meV": 0, "valence_spin_splitting_coefficient_α_eV_Å": 0, "conduction_spin_splitting_meV": 0, "conduction_spin_splitting_coefficient_α_eV_Å": 0}, "ground_state": {"method": "r²SCAN+rVV10", "program": "dft", "energy_above_hull_meV_per_atom": 399, "magnetic_order": "none"}, "notes_on_the_results": {"notes": ["Without the coupling, neither edge is a threefold level that lies clear of the other bands, so no split-off energy is given."]}, "run_times": {"this_property": ["r²SCAN single point, 2 runs (56 atoms): 12 s (3×3×3 k-mesh) and 17 s (72 k-points) on 16 vCPUs.", "r²SCAN single point with band energies, 2 runs (56 atoms, 3×3×3 k-mesh): 13 s (bands at 44 k-points) and 17 s (bands at 80 k-points) on 16 vCPUs (AMD EPYC).", "r²SCAN+SOC single point with band energies (56 atoms, 3×3×3 k-mesh, with a search for the band edges over many further k-points): 22 s on 16 vCPUs (AMD EPYC).", "Together these used 22 vCPU-minutes."]}}